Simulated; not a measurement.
{"formula": "RbCaICl2", "space_group": "P4/mmm", "property": "relaxed structure and formation energy", "method": {"name": "r²SCAN+rVV10", "program": "dft"}, "notes": ["A learned potential took the relaxation's first steps, and DFT finished it. No distortion of lower symmetry was looked for, except any that an order of spins or orbitals brings, so the crystal may be unstable against one.", "The values with spin–orbit coupling rest on a further run, with no atom moved. All the others leave it out.", "The hull is built from a list of measured and predicted phases of these elements, in the same method. Most of those were relaxed by a learned potential and then loosely by DFT, which in a few left the potential's cell as it was.", "The formation energy is relative to bcc Rb, fcc Ca, solid I₂ and Cl₂ molecules.", "Our list of phases has no other structure of this formula, so none was compared.", "The gap of a halide in r²SCAN+rVV10 is typically 25 to 35% too narrow, by our tests.", "With spin–orbit coupling a gap in r²SCAN+rVV10 is usually too narrow, so it needn't be nearer the real one than the gap without."], "structure": {"cell": {"a": 5.34, "c": 6.163}, "sites": [["Rb", "1a", 0, 0, 0], ["Ca", "1d", 0.5, 0.5, 0.5], ["I", "1c", 0.5, 0.5, 0], ["Cl", "2e", 0, 0.5, 0.5]], "relaxed_in": "r²SCAN+rVV10", "before_relaxation": {"source": "a calculated one from the Alexandria database", "space_group": "P4/mmm", "cell": {"a": 5.422, "c": 6.291}, "sites": [["Rb", "1a", 0, 0, 0], ["Ca", "1d", 0.5, 0.5, 0.5], ["I", "1c", 0.5, 0.5, 0], ["Cl", "2e", 0, 0.5, 0.5]]}}, "values": {"formation_energy_eV_per_atom": -2.322, "energy_above_hull_meV_per_atom": 61, "cohesive_energy_eV_per_atom": 3.75, "band_gap_eV": 5.07, "gap_is_direct": false, "least_direct_gap_eV": 5.17, "density_g_per_cm3": 3.06, "volume_Å3_per_atom": 35.15, "magnetic_order": "none", "formation_energy_with_spin_orbit_eV_per_atom": -2.316, "band_gap_with_spin_orbit_eV": 4.85, "least_direct_gap_with_spin_orbit_eV": 4.95, "dimensions_of_bonding": 3, "is_polar": false, "nearest_neighbours_Å": {"Ca–Cl": 2.67, "Ca–I": 3.08, "Rb–I": 3.78}, "neighbours": {"Rb": "4 I at 3.78 Å and 8 Cl at 4.08 Å [RbI₄Cl₈ cuboctahedron]", "Ca": "4 Cl at 2.67 Å and 2 I at 3.08 Å [CaCl₄I₂ octahedron]", "I": "2 Ca at 3.08 Å (180° apart) and 4 Rb at 3.78 Å", "Cl": "2 Ca at 2.67 Å (180° apart) and 4 Rb at 4.08 Å"}, "lowest_mixture_of_other_formulas": [{"formula": "Rb2CaI2Cl2", "space_group": "I4/mmm", "share_of_atoms": 0.7, "formation_energy_eV_per_atom": -2.201, "structure_is_from": "Alexandria"}, {"formula": "CaCl2", "space_group": "Pbca", "share_of_atoms": 0.3, "formation_energy_eV_per_atom": -2.808, "structure_is_by_analogy": true}], "energy_above_that_mixture_meV_per_atom": 61}, "notes_on_the_results": {"notes": ["Through its 2 I and 4 Cl, Ca shares corners with 6 Ca (Ca–Cl/I–Ca 180°). That count leaves out Rb.", "The CaCl₂ in the mixture lies 10 meV per atom below a measured form, which is in space group Pnnm (COD 1011280).", "No moments survive from a start with parallel spins.", "The band gap is indirect, from A to Γ. The least direct gap lies at Γ."], "on_the_method": {"known_error": "On compounds with a large volume per atom in our tests, it missed measured formation enthalpies by 0.06 eV per atom and volumes by 1.7% on average. Its competing phases and elements may have used any of our builds. Put on one zero, their energies agreed within 0.13 meV per atom in nine of ten, but about one magnetic run in fifty ended in another state."}}, "run_times": {"relaxation_and_ground_state": ["The learned potential PET-MAD, first guess at the structure, which DFT may not use (5 atoms): 10 s on 4 vCPUs (AMD EPYC).", "r²SCAN+rVV10 single point, 2 runs (5 atoms): 5 s (36 k-points) and 8 s (54 k-points, spin-polarised) on 4 vCPUs (Intel Xeon).", "r²SCAN+rVV10 relaxation, 2 runs (5 atoms): 10 s (54 k-points, 5 steps) and 14 s (200 k-points, 2 steps) on 4 vCPUs (Intel Xeon).", "r²SCAN+rVV10 single point with band energies, 2 runs (5 atoms, 54 k-points): 7 s (bands at 6 k-points) and 10 s (bands at 43 k-points) on 4 vCPUs (Intel Xeon).", "r²SCAN+rVV10+SOC single point with band energies (5 atoms, 36 k-points, bands at 11 k-points): 11 s on 4 vCPUs (Intel Xeon).", "r²SCAN+rVV10+SOC single point with band energies (5 atoms, 36 k-points, with a search for the band edges over many further k-points): 4 s on 16 vCPUs (AMD EPYC).", "Together these used 6.1 vCPU-minutes."]}}